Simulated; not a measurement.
{"formula": "La8Ge5S", "space_group": "I-4", "property": "magnetic ground state among collinear orders", "method": {"name": "r²SCAN", "program": "dft", "known_error": "On metals with no moment on V to Ni or in an f shell in our tests, it told rightly whether a magnet has a net moment or is an antiferromagnet in 4 of 7, gave moments to 7 of 18 that have no magnetic order, and made weak magnets' moments several times too large. Its competing phases and elements may have used any of our builds. Put on one zero, their energies agreed within 0.13 meV per atom in nine of ten, but about one magnetic run in fifty ended in another state."}, "notes": ["The moments are spins alone, and a site's is that within a sphere whose radius is about 0.4 of its atom's shortest bond.", "A label such as La1 counts that element's sites, in the structure's order.", "The polarisation is averaged over about 0.1 eV."], "caution": "Some of these results are doubtful; see the notes after them.", "values": {"magnetic_order": "ferromagnetic", "kind_of_order_is_decided_in_this_method": false, "net_moment_μB_per_formula_unit": 1.67, "magnetisation_T": 0.048, "site_moments_μB": {"La1": 0.08, "La2": 0.08}, "spin_polarisation_at_fermi_level_percent": 35, "list_of_orders": [{"order": "parallel spins", "energy_meV_per_magnetic_atom": 0}, {"order": "no moments", "energy_meV_per_magnetic_atom": 2.3}]}, "structure": {"cell": {"a": 9.286, "c": 9.349}, "sites": [["La", "8g", 0.068, 0.3152, 0.9379], ["La", "8g", 0.0692, 0.1873, 0.3072], ["Ge", "2a", 0, 0, 0], ["Ge", "8g", 0.1251, 0.2477, 0.6242], ["S", "2c", 0, 0.5, 0.25]], "relaxed_in": "r²SCAN", "starting_structure": "a calculated one from the Alexandria database"}, "ground_state": {"method": "r²SCAN", "program": "dft", "energy_above_hull_meV_per_atom": 39}, "notes_on_the_results": {"notes": ["By their coarse meshes of k-points, the list's energies can be several meV off.", "The magnetic order is undecided, since the lowest states are too close to rank with confidence. One of them has no moments, and the values are for another. The pairs that S bridges at over 140° are La–S–La at 5.95 Å (160°). DFT often gives a metal weak moments that the real one lacks, so this one's may not be real.", "This is the lowest state found from eight collinear starts. The list's distances and energies, per La, are from rougher runs with fewer k-points, on the structure relaxed from parallel spins. With the full k-points, and relaxed only where that promised a gain, the best other state lies 1.7 meV per La higher."]}}